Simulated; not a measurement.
{"formula": "HfTiAu", "space_group": "P4/nmm", "property": "electric field gradients and quadrupole couplings", "method": {"name": "r²SCAN", "program": "dft", "known_error": "These runs use the DFT code's usual PAW data, as the ground state did."}, "notes": ["The gradients are for atoms at rest. Vzz is the tensor's principal value of largest size. A coupling is the size of eQVzz/h, for the isotope's tabulated quadrupole moment Q (Stone, IAEA, INDC(NDS)-0833, 2021).", "Spin–orbit coupling is left out, which can move the gradients at and beside Hf and Au. In our tests it moved some heavy elements' by next to nothing, and Bi's in Bi₂Se₃ by over half.", "The gradients are those of the magnetic state, whose order, uneven filling of the orbitals or slight distortion can give a site a gradient or an asymmetry that the structure's symmetry forbids. Where it makes a site's atoms differ, the largest is given. An NQR line leaves out the hyperfine field of that order, which would split it."], "caution": "Some of these results are doubtful; see the notes after them.", "values": {"sites": {"Hf": {"Vzz_1e21_V_per_m2": -3.67, "asymmetry": 0.02, "isotope": "177Hf", "quadrupole_coupling_size_MHz": 299, "highest_NQR_line_MHz": 64.2}, "Ti": {"Vzz_1e21_V_per_m2": 3.34, "asymmetry": 0.01, "isotope": "49Ti", "quadrupole_coupling_size_MHz": 20.0, "highest_NQR_line_MHz": 4.28}, "Au": {"Vzz_1e21_V_per_m2": -18.8, "asymmetry": 0.0, "Vzz_axis": "along c (along its bonds to Hf and Ti)", "isotope": "197Au", "quadrupole_coupling_size_MHz": 249, "highest_NQR_line_MHz": 124}}}, "structure": {"origin_choice": 2, "cell": {"a": 3.512, "c": 9.102}, "sites": [["Hf", "2c", 0.25, 0.25, 0.2423], ["Ti", "2c", 0.25, 0.25, 0.5639], ["Au", "2c", 0.25, 0.25, 0.9096]], "relaxed_in": "r²SCAN", "starting_structure": "a calculated one from the Alexandria database"}, "ground_state": {"method": "r²SCAN", "program": "dft", "energy_above_hull_meV_per_atom": 75, "magnetic_order": "antiferromagnetic", "kind_of_order_is_decided_in_this_method": false}, "notes_on_the_results": {"notes": ["By Löwdin's projections in the DFT code, Au's d orbitals hold 9.54 electrons, and dxy + dx²−y² − (dxz + dyz)/2 − dz² is +0.03, with z along the axis of Vzz. These counts move charge from anions to cations, so they compare only between sites with like neighbours, and to about 0.03 electron. A positive imbalance makes Vzz more positive, but uneven p orbitals, which aren't counted, often outweigh it.", "The gradient at Au is less sure than the known error says. Those of linear gold(I) were 11 to 38% too small, and those of square-planar gold(III) up to 1.9 mm/s off, most of all where the measured one is near zero.", "At Hf and Ti, a coarser mesh of k-points may change the gradient by up to a quarter, or by 0.04 × 10²¹ V/m² where it is small.", "The remaining notes are on the crystal's structure and ground state.", "The magnetic order is undecided, since the lowest states are too close to rank with confidence. Only some starts reach its moments, and DFT often gives such a metal moments that the real one lacks, so this one's may not be real.", "In its magnetic order, a distortion strains the crystal by up to 0.3%, which is averaged out in the structure that is given."]}, "run_times": {"this_property": ["r²SCAN single point with electric field gradients (12 atoms, 810 k-points, spin-polarised): 3.6 min on 16 vCPUs (Intel Xeon).", "r²SCAN single point with electric field gradients on a coarser k-mesh as a check (12 atoms, 400 k-points, spin-polarised): 78 s on 16 vCPUs (Intel Xeon).", "r²SCAN single point (12 atoms, 384 k-points, spin-polarised): 73 s on 16 vCPUs (AMD EPYC).", "Together these used 97 vCPU-minutes."]}}